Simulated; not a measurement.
{"material": "amorphous Si₉₄Mg₆ oxide", "family": "silicate, aluminate and oxynitride glasses", "design": {"Al": 0, "Mg": 6, "Sr": 0, "La": 0, "Y": 0, "Sc": 0, "Ta": 0, "Ti": 0, "nitrogen": 0}, "nominal_atomic_percent": {"Si": 31.97, "Mg": 2.04, "O": 65.99}, "method": "A learned potential (a NEP fitted to r²SCAN) cooled 16 melts of about 400 atoms from 4164 K at 7 K/ps in LAMMPS. Anions were kept from pairing in the melts, and any percentage of N in the name is of the anions. The densities and neighbours are the potential's, at 300 K, over the 16 that stayed amorphous. The mean coordination counts the anions around a cation, which lie within 2.7 Å of Mg and 2.1 Å of Si. The neighbours are counted in the same way. The rest are means over small cells, which the potential quenched faster. r²SCAN in the DFT code relaxed the atoms without spin, in a cell whose volume the potential had set, and HSE06 was run on the result. A gap lies between a cell's highest filled and lowest empty levels at Γ, so tail and defect states count. The formation energy is from the elements' crystals and O₂ and N₂ molecules, with no correction. The quench is many orders of magnitude faster than any real melt's, and the glass has no hydrogen or pores, so a deposited film may be denser or lighter. This composition may crystallise or unmix when it is really melted.", "check_against_measurements": {"summary": "This method's density was compared with 56 measurements on bulk silicate, aluminate and oxynitride glasses, of which 23 were new after the potential's last refit. It was 4% low on average and 11% low at worst, in the only glass with Ta, and a change between two glasses was off by 3.7% (root mean square). Only one glass had Ti, and every one with nitrogen also had Mg, Sr, Sc, Y or La. The number density is the same quantity over the known mean mass, so it has the same errors. No deposited film was compared, and nor was any gap, formation energy or coordination number.", "properties": {"density": {"bar": "met", "least_change_taken_as_resolved": "8%"}, "number density": {"bar": "met", "least_change_taken_as_resolved": "8%"}}}, "density_g_per_cm3": {"mean": 2.216, "standard_error": 0.008}, "atoms_per_nm3": {"mean": 66.626, "standard_error": 0.242}, "mean_coordination": {"mean": 4.024, "standard_error": 0.004}, "formation_energy_ev_per_atom": {"mean": -2.905, "standard_error": 0.007}, "r2scan_gap_ev": {"mean": 5.016, "standard_error": 0.112}, "hse06_gap_ev": {"mean": 6.105, "standard_error": 0.116}, "each_glass_density_g_per_cm3": [2.232, 2.182, 2.2, 2.192, 2.147, 2.259, 2.207, 2.283, 2.226, 2.19, 2.242, 2.237, 2.224, 2.214, 2.216, 2.209], "neighbours": {"Mg": {"O": {"number": 4.362, "distance_angstrom": 2.078}}, "Si": {"O": {"number": 4.002, "distance_angstrom": 1.625}}}, "small_cells": {"asked": 6, "relaxed": 6, "with_hse06": 6, "whose_relaxation_ended_early": 0, "with_crystalline_order": 0}, "run_times": ["a learned potential's quench at 7 K/ps in LAMMPS, 4 melts to a run, 4 runs (400 atoms): 2,700 to 3,580 s each on 4 vCPUs (AMD EPYC, Intel Xeon).", "a learned potential's quench of 6 small cells in LAMMPS (79 atoms): 236 s on 4 vCPUs (AMD EPYC).", "r²SCAN relaxation, 6 runs (79 to 80 atoms): 31 to 127 s each on 16 vCPUs (AMD EPYC, Intel Xeon).", "r²SCAN single point, 6 runs (79 to 80 atoms): 6 to 15 s each on 16 vCPUs (AMD EPYC, Intel Xeon).", "HSE06 single point, 6 runs (79 to 80 atoms): 15 to 91 s each on 16 vCPUs (AMD EPYC, Intel Xeon)."]}